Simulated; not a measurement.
{"formula": "Ra2LaAmO6", "space_group": "I4/m", "property": "band gap", "method": {"name": "HSE06, without phonons or spin–orbit coupling", "program": "our DFT code", "known_error": "We have no test on such magnets, and in our tests on four magnetic dioxides of actinides HSE06 missed the measured gap by 0.3 eV on average."}, "notes": ["Whether the gap is direct is judged in the zone of the magnetic cell, which is twice as large as the crystal's primitive cell and folds its bands.", "With americium this gap may depend on the code: in our one test, of its diiodide, VASP's was 0.4 eV narrower than our DFT code's.", "Spin–orbit coupling, which is left out, splits a partly filled f shell, and may change this gap markedly.", "The remaining notes are on the crystal's structure and ground state.", "Nearly all the compounds of Am and Ra from which the hull is built are copies of like elements' compounds, so a missing competing phase is likelier than usual.", "A partly filled 5f shell has several states in r²SCAN, and a calculation can end in one that is up to 0.1 eV per atom above the lowest, with another gap and another ranking of the magnetic orders. In our tests against measurement, r²SCAN bound trivalent americium too weakly, by about 0.8 eV for each Am atom, and tetravalent by 0.4. So it can make americium divalent where it really isn't.", "r²SCAN puts the filled 5f levels of americium too high and the empty ones too low, so the real gap may be much wider than r²SCAN's, as it was by 1.5 to 2 eV in our tests of three dioxides.", "r²SCAN can choose the wrong magnetic order, or give one to a crystal that really has none."], "caution": "The crystal's structure or ground state is in some doubt; see the notes after the results.", "values": {"band_gap_eV": 3.28, "gap_type": "indirect, but nearly direct", "least_direct_gap_eV": 3.29, "band_gap_with_spin_orbit_eV": null}, "structure": {"cell": {"a": 6.293, "c": 9.035}, "sites": [["Ra", "4d", 0, 0.5, 0.25], ["La", "2a", 0, 0, 0], ["Am", "2b", 0, 0, 0.5], ["O", "4e", 0, 0, 0.2631], ["O", "8h", 0.2176, 0.3108, 0]], "relaxed_in": "r²SCAN", "starting_structure": "a guess, made by putting other elements into another crystal's structure, with its cell estimated from like compounds, by learned potentials and a fit to DFT's volumes"}, "ground_state": {"method": "r²SCAN", "program": "our DFT code", "energy_above_hull_meV_per_atom": 0, "band_gap_eV": 1.7, "band_gap_with_spin_orbit_eV": 1.4, "magnetic_order": "antiferromagnetic"}, "notes_on_the_results": {"notes": ["HSE06 with spin–orbit coupling isn't set up here for magnets. The change that the coupling makes in r²SCAN would leave a gap of 2.97 eV, but what it does to this partly filled shell there needn't hold in HSE06.", "The remaining notes are on the crystal's structure and ground state.", "The ground state's moments on americium are the spins alone, without the orbital moments that spin–orbit coupling brings. The real moments on americium, and their order, may be quite different, or they may vanish."]}, "run_times": {"this_property": ["Our DFT code, HSE06 single point with band energies, 2 runs (20 atoms, 18 k-points, bands at 9 k-points, spin-polarised): 18 to 20 min each on 32 vCPUs (Intel Xeon).", "Our DFT code, PBEsol+U single point, 2 runs (20 atoms, 12 k-points, spin-polarised): 32 to 56 s each on 4 vCPUs (Intel Xeon).", "Our DFT code, PBEsol+U search for the lowest filling of the orbitals (20 atoms, 12 k-points, spin-polarised, light settings): 39 s on 4 vCPUs (Intel Xeon).", "Together these used 21 vCPU-hours."]}}